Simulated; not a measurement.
{"formula": "TiTaVO6", "space_group": "P4_2nm", "property": "effective masses", "method": {"name": "r²SCAN+U without spin–orbit coupling or phonons, as the bare bands' conductivity masses, averaged over each edge's carriers at 300 K", "program": "The DFT code and BoltzTraP2 26.3.1"}, "notes": ["A carrier's mass is the harmonic mean over directions.", "The distance to the next band is the least at one k-point, among the states within 0.1 eV of the edge.", "The masses are averaged over magnetic domains.", "The moments are held in their order, which a real crystal may have lost at 300 K. Another order, even of nearly the same energy, can halve or double a heavy mass.", "These masses can depend strongly on the U, and with the same U two codes differed by a quarter in one of our tests. Real carriers in such a crystal may hop as small polarons, which are left out.", "The remaining notes are on the crystal's structure and ground state.", "In our tests on oxides, the gap in r²SCAN with a U missed measured ones by 0.5 eV on average, and was about as often too wide as too narrow.", "r²SCAN+U can choose the wrong magnetic order, or give one to a crystal that really has none."], "caution": "Some of these results are doubtful; see the notes after them.", "values": {"electron_mass_mₑ": 5.6, "electron_masses_by_direction_mₑ": {"in the ab plane": 6.8, "along c": 4.1}, "electron_density_of_states_mass_mₑ": 8.1, "effective_density_of_conduction_states_at_300_K_per_cm3": 5.8e+20, "distance_to_the_next_conduction_band_of_its_spin_eV": 0.0, "hole_mass_mₑ": 11, "hole_masses_by_direction_mₑ": {"in the ab plane": 8.6, "along c": 23}, "hole_density_of_states_mass_mₑ": 8.1, "effective_density_of_valence_states_at_300_K_per_cm3": 5.7e+20, "distance_to_the_next_valence_band_of_its_spin_eV": 0.0}, "structure": {"cell": {"a": 4.651, "c": 9.048}, "sites": [["Ti", "2a", 0, 0, 0], ["Ta", "2a", 0, 0, 0.3377], ["V", "2a", 0, 0, 0.6693], ["O", "4c", 0.1946, 0.1946, 0.1686], ["O", "4c", 0.1976, 0.1976, 0.84], ["O", "4c", 0.2012, 0.2012, 0.4989]], "relaxed_in": "r²SCAN+U (U = 1.4 eV on Ti and 1 eV on V)", "starting_structure": "a calculated one from the Alexandria database"}, "ground_state": {"method": "r²SCAN+U", "program": "dft", "energy_above_hull_meV_per_atom": 4, "magnetic_order": "antiferromagnetic"}, "notes_on_the_results": {"notes": ["HSE06 puts a band edge in another valley, so the masses may differ from these.", "The gap of these bands, 1.34 eV, is well under HSE06's, 2.68, but HSE06 can overstate the gaps of such compounds, so either may be the nearer.", "The magnetic cell is twice as large as the crystal's primitive cell. That folds the bands, so the next band can be the same one, brought from another wavevector."], "on_the_method": {"known_error": "We have no test on magnets or on bands as narrow as its electrons' and holes', whose masses depend strongly on the functional and the U, and whose real carriers often hop as small polarons."}}, "run_times": {"this_property": ["r²SCAN+U single point with band energies, 6 runs (36 atoms, 96 k-points, spin-polarised): from 43 s (bands at 1 k-point) to 6.0 min (bands at 284 k-points) on 16 vCPUs (AMD EPYC), summing to 22 min.", "BoltzTraP2, band interpolation and Boltzmann transport (36 atoms, 18 bands, 561 irreducible k-points): 8 s on 4 vCPUs (Intel Xeon).", "Together these used 5.8 vCPU-hours."]}}